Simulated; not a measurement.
{"formula": "YCrPaO6", "space_group": "P312", "property": "band gap", "method": {"name": "HSE06, without phonons or spin–orbit coupling, but for the values that name the coupling", "program": "dft", "known_error": "In our tests on 44 magnetic insulators of 3d metals, HSE06 missed the measured gap, mostly an edge of absorption, by 0.7 eV on average, and was usually too wide."}, "notes": ["Whether the gap is direct is judged in the zone of the magnetic cell, which is twice as large as the crystal's primitive cell and folds its bands.", "HSE06 can hold up moments and open a false gap in a compound that is really a metal, as many with one d electron or a mixed valence are.", "That is with the moments along c, and is only an estimate, since a magnet's band edges may be other states in the two methods.", "The remaining notes are on the crystal's structure and ground state.", "Few compounds of Pa have been made, so a missing competing phase is likelier than usual.", "r²SCAN can choose the wrong magnetic order, or give one to a crystal that really has none."], "values": {"band_gap_eV": 2.08, "gap_type": "direct", "least_direct_gap_eV": 2.08, "band_gap_with_spin_orbit_eV": 2.06}, "structure": {"cell": {"a": 5.302, "c": 4.755}, "sites": [["Y", "1a", 0, 0, 0], ["Cr", "1c", "1/3", "2/3", 0], ["Pa", "1f", "2/3", "1/3", 0.5], ["O", "6l", 0.0248, 0.3763, 0.2325]], "relaxed_in": "r²SCAN", "starting_structure": "a calculated one from the Alexandria database"}, "ground_state": {"method": "r²SCAN", "program": "dft", "energy_above_hull_meV_per_atom": 238, "band_gap_eV": 0.37, "band_gap_with_spin_orbit_eV": 0.35, "magnetic_order": "antiferromagnetic"}, "notes_on_the_results": {"notes": ["The gap with spin–orbit coupling is HSE06's, less the 0.02 eV that the coupling takes from the gap in r²SCAN on this structure.", "The coupling changes the ground state's gap by at most a third, and on average narrows its direct gaps by under a third of the least one, so the bands are taken not to be inverted by it."]}, "run_times": {"this_property": ["HSE06 single point with band energies (18 atoms, 48 k-points, bands at 4 k-points, spin-polarised): 2.0 min on 16 vCPUs (AMD EPYC)."]}}